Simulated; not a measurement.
{"formula": "AlCr2S4", "space_group": "Fd-3m", "property": "optical response and colour of a metal", "method": {"name": "r²SCAN", "program": "dft", "known_error": "In our tests on 21 metals, its reflectance near 633 nm missed the measured one by 4 percentage points in the median, but by 19 to 28 in copper, TiN and AuAl₂, and in an earlier test by 38 in VN."}, "notes": ["The spectrum is that of independent particles, without local fields or spin–orbit coupling. The free electrons' damping isn't calculated, but taken as 0.1 eV. The transitions between bands are smeared by 0.1 eV, and their lifetimes, which would smooth peaks and dips, are left out.", "A reflectance is a flat surface's at normal incidence, and the colour is that of its mirror reflection in daylight. They and ε are means over polarisations. The film is free-standing and has that mean ε, and the sunlight is AM1.5G. The sphere is far smaller than the wavelength, and a value for a range is a mean over photon energy. The dip is the lowest clear local minimum from 390 to 750 nm, and its place is only rough.", "These are the figures of the magnetic order that is given, and can change much with that order. The plasma energy and colour can be far off if the moments are false.", "The lowest plasmon is taken as the first energy at which ε₁ rises through zero with an ε₂ under 2, or under 5 if that zero is sharp. The strongest peak of energy loss can lie far higher.", "The remaining notes are on the crystal's structure and ground state.", "Without a U, r²SCAN can turn an insulating sulfide or selenide with moments into a metal, as r²SCAN did GaV₄S₈ in our tests, though most such metals had no gap in HSE06 either.", "r²SCAN can give a metal moments that are too large, or that the real one lacks, and can choose the wrong order."], "caution": "The crystal's structure or ground state is in some doubt; see the notes after the results.", "structure": {"origin_choice": 2, "cell": {"a": 10.044}, "sites": [["Al", "8a", 0.125, 0.125, 0.125], ["Cr", "16d", 0.5, 0.5, 0.5], ["S", "32e", 0.2563, 0.2563, 0.2563]], "relaxed_in": "r²SCAN", "starting_structure": "a calculated one from the Alexandria database"}, "values": {"unscreened_plasma_energy_of_free_electrons_eV": 2.58, "lowest_plasmon_eV": 1.28, "interband_onset_eV": null, "width_of_clear_window_above_plasmon_eV": 0.5, "reflectance_percent": {"450 nm": 22, "550 nm": 24, "633 nm": 19, "650 nm": 19}, "permittivity_at_633_nm": {"ε1": 6.3, "ε2": 1.6}, "dip_in_reflectance": {"wavelength_nm": 410, "reflectance_percent": 19}, "interband_ε2": {"0.5 eV": 23, "0.75 eV": 10, "1 eV": 1.3, "1.25 eV": 0.19, "1.5 eV": 0.07, "2 eV": 1.6, "3 eV": 2.5, "5 eV": 8.3}, "colour_CIELAB": {"L*": 55, "a*": -6, "b*": 1, "C*": 6}, "sunlight_absorbed_by_an_opaque_piece_percent": 67, "daylight_through_a_10_nm_film_percent": 68, "absorption_of_a_small_sphere_in_water_um2_per_um3": {"400 to 700 nm": 7.6, "700 to 1350 nm": 15}, "mean_interband_ε2_from_800_to_2500_nm": 5.3}, "ground_state": {"method": "r²SCAN", "program": "dft", "energy_above_hull_meV_per_atom": 28, "magnetic_order": "ferromagnetic", "kind_of_order_is_decided_in_this_method": false}, "notes_on_the_results": {"notes": ["With the transitions between bands, the lowest plasmon lies at 1.28 eV, where the mean ε₁ rises through zero and ε₂, with the free electrons' part, is 0.47.", "Up to 8 eV, the mean ε₂ of the transitions between bands has local peaks of 4.6 at 2.6 eV, 7.8 at 3.9 eV and 8.6 at 5.2 eV. It is already over 1 at 0.3 eV, the lowest energy that is looked at, so no onset is given. But it falls under 1 higher up. Counting only energies below 5 eV, it stays there longest from 1.03 eV, and that stretch ends at 1.78 eV. It stays under 1 from the plasmon up to 1.78 eV, which is a clear window of 0.50 eV.", "Between 0.5 and 5 eV, a small sphere of it in water absorbs with its most prominent peak at 1.11 eV, where its cross-section for each volume is 120 μm² per μm³ and ε is −3.4 + 0.98i. The sphere's plasmon needs ε₁ near −3.5 and a small ε₂.", "The remaining notes are on the crystal's structure and ground state.", "The magnetic order is undecided, since the lowest states are too close to rank with confidence."]}, "run_times": {"this_property": ["r²SCAN single point with independent-particle optics (14 atoms, 7×7×7 k-mesh, 95 empty bands, k·p interpolation between the k-points, spin-polarised): 20 min on 4 vCPUs (AMD EPYC)."]}}